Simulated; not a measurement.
{"formula": "Nb2IrSi2", "space_group": "P4/mbm", "property": "Mössbauer parameters", "of": {"nucleus": "193Ir"}, "method": {"name": "r²SCAN", "program": "dft", "known_error": "These runs use's own PAW data, which differ from the ground state's."}, "notes": ["Spin–orbit coupling is left out, which can move the gradients at and beside Ir. In our tests it moved some heavy elements' by next to nothing, and Bi's in Bi₂Se₃ by over half."], "structure": {"cell": {"a": 6.108, "c": 4.048}, "sites": [["Nb", "4g", 0.1653, 0.6653, 0], ["Ir", "2b", 0, 0, 0.5], ["Si", "4h", 0.3648, 0.8648, 0.5]], "relaxed_in": "r²SCAN", "starting_structure": "a calculated one from the Alexandria database"}, "values": {"sites": {"Ir": {"isomer_shift_mm_per_s": 0.06, "quadrupole_splitting_mm_per_s": 0.0, "Vzz_1e21_V_per_m2": -0.023, "asymmetry": 0, "Vzz_axis": "along c"}}}, "ground_state": {"method": "r²SCAN", "program": "dft", "energy_above_hull_meV_per_atom": 96, "magnetic_order": "none"}, "notes_on_the_results": {"notes": ["The parameters are for atoms at rest. Velocities are for the γ ray of 73 keV. The splitting has the sign of eQVzz, for the ground level's tabulated quadrupole moment Q of +751 mb (Stone, IAEA, INDC(NDS)-0833, 2021).", "By Löwdin's projections in the DFT code, Ir's d orbitals hold 8.03 electrons, and dxy + dx²−y² − (dxz + dyz)/2 − dz² is −0.18, with z along the axis of Vzz. These counts move charge from anions to cations, so they compare only between sites with like neighbours, and to about 0.03 electron. A positive imbalance makes Vzz more positive, but uneven p orbitals, which aren't counted, often outweigh it.", "The isomer shift is against Ir metal, from the density at the nucleus by a straight line that is fitted to the measured shifts of 7 sites. So few sites make the known error itself unsure, and five of them are complex ions, which we calculated in salts of our own choice."]}, "run_times": {"this_property": ["r²SCAN single point with electric field gradients (10 atoms, 2,560 k-points): 50 s on 4 vCPUs (AMD EPYC).", "r²SCAN single point with electric field gradients on a coarser k-mesh as a check (10 atoms, 1,296 k-points): 58 s on 4 vCPUs (Intel Xeon).", "r²SCAN single point (10 atoms, 588 k-points): 29 s on 4 vCPUs (Intel Xeon).", "Together these used 9.1 vCPU-minutes."]}}